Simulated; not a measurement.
{"formula": "SrTe2", "space_group": "I4/mcm", "property": "relaxed structure and formation energy", "method": {"name": "r²SCAN+rVV10", "program": "dft", "known_error": "On compounds with a large volume per atom in our tests, it missed measured formation enthalpies by 0.06 eV per atom and volumes by 1.7% on average. Its competing phases and elements may have used any of our builds. Put on one zero, their energies agreed within 0.13 meV per atom in nine of ten, but about one magnetic run in fifty ended in another state."}, "notes": ["A learned potential took the relaxation's first steps, and DFT finished it. No distortion of lower symmetry was looked for, except any that an order of spins or orbitals brings, so the crystal may be unstable against one.", "The values with spin–orbit coupling rest on a further run, with no atom moved. All the others leave it out.", "The hull is built from a list of measured and predicted phases of these elements, in the same method. Most of those were relaxed by a learned potential and then loosely by DFT, which in a few left the potential's cell as it was.", "The formation energy is relative to fcc Sr (ferromagnetic in r²SCAN+rVV10, unlike the real metal; the moments lower that metal by about 8 meV per Sr atom) and trigonal Te.", "Without spin–orbit coupling, a narrow gap in r²SCAN+rVV10 of a compound of Sb, Te, Hg or Tl can be too wide as well as too narrow."], "caution": "Some of these results are doubtful; see the notes after them.", "structure": {"cell": {"a": 7.025, "c": 8.377}, "sites": [["Sr", "4a", 0, 0, 0.25], ["Te", "8h", 0.1403, 0.6403, 0]], "relaxed_in": "r²SCAN+rVV10", "before_relaxation": {"source": "a calculated one, made by putting other elements into a structure from the Materials Project or the Crystallography Open Database and relaxing it with the learned potential PET-OMat", "space_group": "I4/mcm", "cell": {"a": 7.042, "c": 8.607}, "sites": [["Sr", "4a", 0, 0, 0.25], ["Te", "8h", 0.1419, 0.6419, 0]]}}, "values": {"formation_energy_eV_per_atom": -1.348, "energy_above_hull_meV_per_atom": 13, "cohesive_energy_eV_per_atom": 3.66, "band_gap_eV": 0.53, "gap_is_direct": false, "least_direct_gap_eV": 1.63, "density_g_per_cm3": 5.51, "volume_Å3_per_atom": 34.46, "magnetic_order": "none", "formation_energy_with_spin_orbit_eV_per_atom": -1.34, "band_gap_with_spin_orbit_eV": 0.48, "least_direct_gap_with_spin_orbit_eV": 1.52, "dimensions_of_bonding": 3, "is_polar": false, "nearest_neighbours_Å": {"Te–Te": 2.79, "Sr–Te": 3.43}, "neighbours": {"Sr": "8 Te at 3.43 Å [SrTe₈ square antiprism]", "Te": "1 Te at 2.79 Å and 4 Sr at 3.43 Å"}, "lowest_mixture_of_other_formulas": [{"formula": "SrTe", "space_group": "Fm-3m", "share_of_atoms": 0.667, "formation_energy_eV_per_atom": -2.04, "structure_is_from": "the Materials Project"}, {"formula": "Te", "share_of_atoms": 0.333}], "energy_above_that_mixture_meV_per_atom": 13}, "notes_on_the_results": {"notes": ["With a gap as narrow as this crystal's, r²SCAN+rVV10 can put the wrong valley lowest, as it does in Ge.", "Through its 8 Te, Sr shares faces with 2 Sr, edges with 4 Sr, and corners with 8 Sr.", "Learned potentials relaxed some other structures of this formula and put them higher, and DFT didn't calculate them. The nearest are in space groups Pa-3 and P4/nmm, and are estimated to lie about 115 and 125 meV per atom higher.", "The relaxed crystal is itself among the listed phases, one built by analogy with a form of BaTe₂.", "No moments survive from a start with parallel spins.", "The band gap is indirect, from the zone-boundary point k = (0, 0, 1) to a point near k = (0.26, 0.26, 0.01). The least direct gap lies at a point near k = (0.83, 0.17, 0). Here k is in the reciprocal axes of the conventional cell."]}, "run_times": {"relaxation_and_ground_state": ["The learned potential PET-MAD, first guess at the structure, which DFT may not use (6 atoms): 9 s on 4 vCPUs (AMD EPYC).", "r²SCAN+rVV10 single point, 3 runs (6 atoms): from 5 s (75 k-points) to 8 s (75 k-points, spin-polarised) on 4 vCPUs (AMD EPYC), summing to 20 s.", "r²SCAN+rVV10 relaxation (6 atoms, 5×5×5 k-mesh, 6 steps): 12 s on 4 vCPUs (AMD EPYC).", "r²SCAN+rVV10 single point with band energies, 3 runs (6 atoms, 5×5×5 k-mesh): from 9 s (bands at 30 k-points) to 12 s (bands at 67 k-points) on 4 vCPUs (AMD EPYC), summing to 31 s.", "r²SCAN+rVV10+SOC single point with band energies (6 atoms, 75 k-points, bands at 10 k-points): 6 s on 16 vCPUs (AMD EPYC).", "Together these used 6.4 vCPU-minutes."]}}